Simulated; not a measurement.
{"material": "TiN on Ga₂AsSb(001)", "family": "semiconductors under one contact", "design": {"semiconductor": "Ga2AsSb", "face": "(001)", "contact": "TiN"}, "name": "TiN on Ga₂AsSb(001)", "semiconductor": "Ga2AsSb", "semiconductor_face": "(001)", "contact": "TiN", "contact_structure": "rock salt", "contact_space_group": "Fm-3m", "spin": "none, so any magnetic order is left out", "terminating_element": null, "segregated_element": null, "method": "Periodic cells of alternating semiconductor and contact, each with two interfaces and its own orientation of the contact, which takes the strain. The learned potential PET-MAD chose each cell's endings and arrangement. Our DFT code then relaxed all but the semiconductor's middle in r²SCAN (PAW, 480 eV). A barrier joins r²SCAN's Fermi level to the bulk's HSE06 band edges through the electrostatic potential in that middle, with spin–orbit coupling in the valence edge. It and the interface energy are means of the cell's two interfaces. The interface energy is against the bulk semiconductor and the strained contact, whose strain energy is the learned potential's, at the chemical potentials given, which are in the middle of any range that is left free, and against the pure element for any added atoms. That with no reservoir has each cell at the potentials that favour it least, of those that the two crystals allow with the difference between the two mixed elements held as given. A relaxation has settled once its forces are under 0.12 eV/Å and the next step promises under 0.03 eV, or once they are under 0.35 eV/Å and two steps have gained under 0.03 eV.", "check_against_measurements": {"summary": "The calculated electron barriers were compared with 84 published values, for cleanly laid metals and a few silicides on 16 semiconductors, and their difference between two semiconductors under one contact was 0.42 eV off (root mean square), or 0.38 eV without two partly finished cases. Diamond, SiC, GaN and ZnO were then set aside, as their barriers had been 0.6 to 1.2 eV off in separate checks of changing the contact, and on the other eleven it was 0.30 eV off, against 0.58 eV for predicting none, with barriers that were 0.16 eV too low on average, and nearly 0.4 eV on ZnS, ZnTe and CdTe. The difference between two contacts on one III–V crystal was worse than predicting none, and so was that between two nitrides or other such compounds on Si or Ge. On Ge, counting a later comparison, six of the seven contacts that were calculated under 0.35 eV measure 0.49 to 0.60. The ordered alloys, InAs, GaSb, AlSb, AlP, BP, BAs, BeTe, CdSe, the polar faces of CdS, compound contacts on any of these but Si and Ge, hole barriers, interface energies and the effect of changing the face are unchecked.", "properties": {"electron barrier": {"bar": "missed, with an error in a change of 0.42 eV, against a bar of 0.40 and 1.50 for predicting no change, once two partly finished cases are counted", "least_change_taken_as_resolved": "0.45 eV"}}, "failed": {"a barrier's change between two contacts on one III–V crystal": "an error in a change of 0.22 eV, against a bar of 0.40 and 0.17 for predicting no change", "a barrier's change between two nitrides or other such compounds on Si or Ge": "an error in a change of 0.36 eV, against a bar of 0.40 and 0.26 for predicting no change"}}, "notes": ["arsenic's chemical potential is against its layers as r²SCAN relaxed them, which lie much further apart than in grey arsenic", "every interface is clean and at 0 K; the search lets the outer 3 to 4 Å of each crystal mix, which for a reactive metal can take up most or all of the contact, as that may be only 11 Å thick", "the search is short and can miss the lowest arrangement, and the barriers have no image lowering or band bending", "the k-mesh is shifted to leave out the zone's centre, so states at a band's very edge aren't sampled; a negative barrier means that the Fermi level lies in the band, and its size is rough", "VASP supplied the band edges' small steps from the k-mesh to the true extrema, and the spin–orbit shift", "the two mixed elements' chemical potentials differ as the energies of formation of GaAs and GaSb do, or as nearly as the contact allows", "Ga₂AsSb is an ordered crystal, which stands for the alloy with equal parts", "a parent compound's calculated gap is 0.2 to 0.4 eV too narrow, so this crystal's is probably narrower than the real alloy's"], "caution": "Some of these results are doubtful; see the notes after them.", "electron_barrier_eV": 0.39, "hole_barrier_eV": 0.02, "hse06_band_gap_eV": 0.41, "interface_energy_J_per_m2": 1.25, "interface_energy_with_no_reservoir_J_per_m2": 1.34, "values_are": "means over the cells", "cells_without_a_result": 0, "barrier_standard_error_eV": 0.12, "barrier_standard_error_is": "from these cells' scatter", "chemical_potentials_against_the_elements_eV": {"Ga": -0.2, "As": -0.63, "Sb": -0.2, "Ti": -1.95, "N": -1.95}, "cells": [{"contact_face": "(100)", "contact_strains_percent": [-1.3, -1.3], "area_angstrom2": 69.7, "formula": "As16Ga32N56Sb20Ti56", "electron_barrier_eV": 0.28, "hole_barrier_eV": 0.13, "interface_energy_J_per_m2": 1.19, "k_mesh": [4, 4, 1], "largest_force_eV_per_angstrom": 0.061, "relaxation_settled": true, "thickest_mixed_layer_angstrom": 0.0, "contact_atoms": 112, "contact_atoms_over_3.6_angstrom_from_the_semiconductors": 100, "structure_from_the_learned_potential": {"lattice_angstrom": [[8.351, 0.0, 0.0], [0.0, 8.351, 0.0], [-2.084, -2.095, 42.276]], "species": ["N", "N", "N", "N", "N", "N", "N", "N", "Ti", "Ti", "Ti", "Ti", "Ti", "Ti", "Ti", "Ti", "Ti", "Ti", "Ti", "Ti", "N", "N", "Ti", "Ti", "Ti", "Ti", "N", "N", "N", "N", "N", "N", "Sb", "Sb", "Sb", "Sb", "Ga", "Ga", "Ga", "Ga", "As", "As", "As", "As", "Ga", "Ga", "Ga", "Ga", "Sb", "Sb", "Sb", "Sb", "Ga", "Ga", "Ga", "Ga", "As", "As", "As", "As", "Ga", "Ga", "Ga", "Ga", "Sb", "Sb", "Sb", "Sb", "Ga", "Ga", "Ga", "Ga", "As", "As", "As", "As", "Ga", "Ga", "Ga", "Ga", "Sb", "Sb", "Sb", "Sb", "Ga", "Ga", "Ga", "Ga", "As", "As", "As", "As", "Ga", "Ga", "Ga", "Ga", "Sb", "Sb", "Sb", "Sb", "N", "N", "N", "N", "N", "N", "Ti", "Ti", "Ti", "Ti", "N", "N", "Ti", "Ti", "Ti", "Ti", "Ti", "Ti", "Ti", "Ti", "Ti", "Ti", "Ti", "Ti", "N", "N", "N", "N", "N", "N", "N", "N", "N", "N", "N", "N", "N", "N", "N", "N", "Ti", "Ti", "Ti", "Ti", "Ti", "Ti", "Ti", "Ti", "N", "N", "N", "N", "N", "N", "N", "N", "Ti", "Ti", "Ti", "Ti", "Ti", "Ti", "Ti", "Ti", "N", "N", "N", "N", "N", "N", "N", "N", "Ti", "Ti", "Ti", "Ti", "Ti", "Ti", "Ti", "Ti"], "cartesian_positions_angstrom": [[2.087, 4.174, -15.274], [6.262, 8.35, -15.274], [2.087, 8.354, -15.274], [6.262, 4.178, -15.274], [8.352, 2.089, -15.263], [4.177, 6.265, -15.262], [4.173, 2.089, -15.263], [8.348, 6.265, -15.262], [6.261, 2.089, -15.311], [2.085, 6.265, -15.309], [8.349, 8.354, -15.299], [4.174, 4.178, -15.299], [4.174, 8.353, -15.299], [8.349, 4.178, -15.299], [6.261, 6.265, -15.292], [2.085, 2.09, -15.294], [6.262, 8.351, -13.264], [2.087, 4.175, -13.264], [2.087, 8.352, -13.264], [6.262, 4.176, -13.264], [2.088, 6.266, -13.205], [6.263, 2.09, -13.206], [8.35, 2.088, -13.152], [4.174, 6.264, -13.151], [8.351, 6.264, -13.151], [4.175, 2.088, -13.151], [4.175, 4.178, -13.137], [4.175, 8.354, -13.136], [8.351, 4.179, -13.136], [8.35, 8.354, -13.137], [6.264, 6.266, -13.084], [2.088, 2.091, -13.085], [3.577, 6.27, -10.249], [7.752, 2.094, -10.249], [0.603, 6.271, -10.248], [4.779, 2.095, -10.248], [4.174, 4.182, -8.688], [4.175, 8.36, -8.69], [-0.001, 8.358, -8.688], [8.351, 4.184, -8.69], [6.262, 8.284, -7.292], [6.263, 4.252, -7.292], [2.088, 0.076, -7.291], [2.086, 4.108, -7.291], [6.263, 6.268, -5.881], [6.264, 2.092, -5.951], [2.088, 6.268, -5.951], [2.087, 2.093, -5.881], [8.351, 6.264, -4.326], [0.0, 2.088, -4.326], [4.176, 6.264, -4.326], [4.176, 2.088, -4.326], [0.0, 0.0, -2.748], [0.0, 4.176, -2.748], [4.176, 0.0, -2.748], [4.176, 4.176, -2.748], [6.264, 8.351, -1.374], [6.264, 4.176, -1.374], [2.088, 0.0, -1.374], [2.088, 4.176, -1.374], [6.264, 6.264, 0.0], [6.264, 2.088, 0.0], [2.088, 6.264, 0.0], [2.088, 2.088, 0.0], [8.351, 6.264, 1.579], [0.0, 2.088, 1.579], [4.176, 6.264, 1.579], [4.176, 2.088, 1.579], [0.0, 0.0, 3.158], [0.0, 4.176, 3.158], [4.176, 0.0, 3.158], [4.176, 4.176, 3.158], [6.264, 8.351, 4.531], [6.264, 4.176, 4.531], [2.088, 0.0, 4.531], [2.088, 4.176, 4.531], [6.262, 6.281, 5.91], [6.262, 2.072, 5.91], [2.087, 6.281, 5.91], [2.087, 2.072, 5.91], [-0.001, 6.316, 7.494], [-0.001, 2.027, 7.493], [4.175, 6.316, 7.494], [4.175, 2.027, 7.494], [0.001, 4.172, 8.958], [4.176, 4.172, 8.959], [0.001, -0.004, 9.2], [4.177, -0.004, 9.201], [2.088, 4.17, 10.281], [6.264, 4.17, 10.281], [2.088, -0.004, 10.631], [6.265, -0.004, 10.631], [6.263, 6.107, 11.83], [2.087, 6.107, 11.83], [2.091, 2.235, 11.831], [6.266, 2.235, 11.831], [-0.001, 5.64, 13.401], [4.175, 5.639, 13.401], [0.003, 2.697, 13.402], [4.179, 2.697, 13.402], [-0.001, -0.009, 16.242], [4.175, -0.009, 16.242], [2.086, 2.077, 16.297], [6.262, 6.255, 16.298], [2.087, 6.255, 16.298], [6.262, 2.077, 16.297], [4.174, 6.25, 16.317], [-0.002, 6.25, 16.317], [-0.002, 2.081, 16.317], [4.174, 2.081, 16.317], [4.174, 4.166, 16.371], [-0.002, 4.166, 16.37], [6.262, 4.164, 16.434], [2.086, 4.164, 16.434], [2.086, -0.011, 16.432], [6.262, -0.011, 16.432], [4.172, -0.01, 18.451], [-0.003, -0.01, 18.451], [2.085, 6.256, 18.461], [6.26, 2.074, 18.46], [2.085, 2.074, 18.46], [6.26, 6.256, 18.461], [4.173, 4.166, 18.478], [-0.003, 4.166, 18.478], [4.174, 6.255, 18.426], [4.174, 2.076, 18.426], [-0.002, 6.255, 18.426], [-0.002, 2.076, 18.426], [2.086, -0.011, 18.434], [6.261, -0.011, 18.434], [6.262, 4.165, 18.443], [2.086, 4.165, 18.443], [4.175, 4.166, 20.61], [2.087, 2.077, 20.601], [4.175, -0.009, 20.593], [2.087, 6.255, 20.601], [-0.001, 4.166, 20.609], [6.263, 2.077, 20.601], [-0.001, -0.009, 20.595], [6.263, 6.255, 20.601], [-0.002, 6.256, 20.559], [6.261, 4.167, 20.56], [-0.002, 2.078, 20.56], [6.261, -0.008, 20.547], [4.173, 6.256, 20.559], [2.086, 4.167, 20.56], [4.173, 2.078, 20.56], [2.086, -0.008, 20.547], [2.088, 4.167, 22.719], [0.0, 2.078, 22.722], [2.088, -0.008, 22.713], [0.0, 6.256, 22.722], [6.264, 4.167, 22.719], [4.176, 2.079, 22.722], [6.264, -0.008, 22.712], [4.176, 6.256, 22.722], [6.263, 6.256, 22.721], [4.175, 4.168, 22.723], [6.263, 2.08, 22.721], [4.175, -0.008, 22.718], [2.087, 6.256, 22.721], [-0.001, 4.168, 22.721], [2.087, 2.08, 22.721], [-0.001, -0.008, 22.72], [0.001, 4.168, 24.833], [6.265, 2.08, 24.837], [0.001, -0.007, 24.84], [6.265, 6.256, 24.837], [4.177, 4.168, 24.843], [2.089, 2.08, 24.837], [4.177, -0.007, 24.83], [2.089, 6.256, 24.837], [4.176, 6.257, 24.89], [2.089, 4.169, 24.882], [4.176, 2.082, 24.89], [2.087, -0.007, 24.88], [-0.0, 6.258, 24.89], [6.263, 4.169, 24.882], [-0.0, 2.081, 24.89], [6.264, -0.007, 24.88]]}, "structure_relaxed_in_r2scan": {"lattice_angstrom": [[8.351, 0.0, 0.0], [0.0, 8.351, 0.0], [-2.089, -2.098, 42.371]], "species": ["N", "N", "N", "N", "N", "N", "N", "N", "Ti", "Ti", "Ti", "Ti", "Ti", "Ti", "Ti", "Ti", "Ti", "Ti", "Ti", "Ti", "N", "N", "Ti", "Ti", "Ti", "Ti", "N", "N", "N", "N", "N", "N", "Sb", "Sb", "Sb", "Sb", "Ga", "Ga", "Ga", "Ga", "As", "As", "As", "As", "Ga", "Ga", "Ga", "Ga", "Sb", "Sb", "Sb", "Sb", "Ga", "Ga", "Ga", "Ga", "As", "As", "As", "As", "Ga", "Ga", "Ga", "Ga", "Sb", "Sb", "Sb", "Sb", "Ga", "Ga", "Ga", "Ga", "As", "As", "As", "As", "Ga", "Ga", "Ga", "Ga", "Sb", "Sb", "Sb", "Sb", "Ga", "Ga", "Ga", "Ga", "As", "As", "As", "As", "Ga", "Ga", "Ga", "Ga", "Sb", "Sb", "Sb", "Sb", "N", "N", "N", "N", "N", "N", "Ti", "Ti", "Ti", "Ti", "N", "N", "Ti", "Ti", "Ti", "Ti", "Ti", "Ti", "Ti", "Ti", "Ti", "Ti", "Ti", "Ti", "N", "N", "N", "N", "N", "N", "N", "N", "N", "N", "N", "N", "N", "N", "N", "N", "Ti", "Ti", "Ti", "Ti", "Ti", "Ti", "Ti", "Ti", "N", "N", "N", "N", "N", "N", "N", "N", "Ti", "Ti", "Ti", "Ti", "Ti", "Ti", "Ti", "Ti", "N", "N", "N", "N", "N", "N", "N", "N", "Ti", "Ti", "Ti", "Ti", "Ti", "Ti", "Ti", "Ti"], "cartesian_positions_angstrom": [[2.087, 4.176, -15.318], [6.263, 8.352, -15.318], [2.087, 8.355, -15.318], [6.263, 4.179, -15.318], [8.351, 2.09, -15.316], [4.175, 6.265, -15.315], [4.175, 2.09, -15.316], [8.351, 6.265, -15.315], [6.263, 2.09, -15.298], [2.087, 6.265, -15.299], [8.351, 8.355, -15.294], [4.175, 4.176, -15.294], [4.175, 8.355, -15.294], [8.351, 4.176, -15.294], [6.263, 6.265, -15.288], [2.087, 2.09, -15.288], [6.263, 8.346, -13.26], [2.087, 4.171, -13.26], [2.087, 8.36, -13.26], [6.263, 4.185, -13.26], [2.087, 6.265, -13.226], [6.263, 2.09, -13.226], [8.342, 2.09, -13.164], [4.166, 6.265, -13.162], [8.36, 6.265, -13.162], [4.184, 2.09, -13.163], [4.175, 4.178, -13.169], [4.175, 8.353, -13.169], [8.351, 4.178, -13.169], [8.351, 8.353, -13.169], [6.263, 6.265, -13.123], [2.087, 2.09, -13.122], [3.559, 6.263, -10.253], [7.735, 2.087, -10.254], [0.615, 6.263, -10.252], [4.791, 2.088, -10.253], [4.175, 4.175, -8.691], [4.175, 8.351, -8.691], [-0.0, 8.351, -8.691], [8.35, 4.175, -8.691], [6.263, 8.275, -7.292], [6.263, 4.253, -7.291], [2.087, 0.078, -7.291], [2.087, 4.099, -7.292], [6.263, 6.264, -5.869], [6.264, 2.088, -5.955], [2.088, 6.264, -5.956], [2.088, 2.088, -5.869], [8.351, 6.264, -4.326], [0.0, 2.088, -4.326], [4.176, 6.264, -4.326], [4.176, 2.088, -4.326], [0.0, 0.0, -2.748], [0.0, 4.176, -2.748], [4.176, 0.0, -2.748], [4.176, 4.176, -2.748], [6.264, 8.351, -1.374], [6.264, 4.176, -1.374], [2.088, 0.0, -1.374], [2.088, 4.176, -1.374], [6.264, 6.264, 0.0], [6.264, 2.088, 0.0], [2.088, 6.264, 0.0], [2.088, 2.088, 0.0], [8.351, 6.264, 1.579], [0.0, 2.088, 1.579], [4.176, 6.264, 1.579], [4.176, 2.088, 1.579], [0.0, 0.0, 3.158], [0.0, 4.176, 3.158], [4.176, 0.0, 3.158], [4.176, 4.176, 3.158], [6.264, 8.351, 4.531], [6.264, 4.176, 4.531], [2.088, 0.0, 4.531], [2.088, 4.176, 4.531], [6.264, 6.282, 5.914], [6.264, 2.069, 5.914], [2.088, 6.282, 5.914], [2.088, 2.069, 5.914], [0.0, 6.324, 7.495], [0.0, 2.026, 7.497], [4.176, 6.324, 7.496], [4.176, 2.026, 7.498], [-0.0, 4.175, 8.955], [4.176, 4.175, 8.956], [0.0, -0.002, 9.201], [4.176, -0.002, 9.202], [2.087, 4.175, 10.283], [6.264, 4.175, 10.283], [2.087, 0.001, 10.628], [6.264, 0.001, 10.628], [6.263, 6.109, 11.833], [2.088, 6.109, 11.833], [2.088, 2.242, 11.835], [6.263, 2.242, 11.835], [-0.0, 5.642, 13.398], [4.175, 5.642, 13.398], [-0.001, 2.706, 13.4], [4.175, 2.706, 13.4], [-0.002, -0.008, 16.269], [4.174, -0.008, 16.269], [2.086, 2.081, 16.314], [6.262, 6.254, 16.314], [2.086, 6.254, 16.314], [6.262, 2.081, 16.314], [4.174, 6.244, 16.309], [-0.002, 6.243, 16.309], [-0.002, 2.092, 16.309], [4.174, 2.092, 16.308], [4.174, 4.168, 16.373], [-0.002, 4.168, 16.373], [6.261, 4.168, 16.416], [2.087, 4.168, 16.416], [2.086, -0.008, 16.396], [6.262, -0.008, 16.396], [4.174, -0.008, 18.429], [-0.002, -0.008, 18.428], [2.086, 6.259, 18.439], [6.262, 2.076, 18.439], [2.086, 2.076, 18.439], [6.262, 6.259, 18.439], [4.174, 4.168, 18.45], [-0.002, 4.168, 18.451], [4.174, 6.255, 18.46], [4.174, 2.08, 18.46], [-0.002, 6.256, 18.46], [-0.002, 2.079, 18.46], [2.086, -0.008, 18.454], [6.262, -0.008, 18.454], [6.262, 4.168, 18.472], [2.086, 4.168, 18.472], [4.174, 4.167, 20.614], [2.086, 2.079, 20.605], [4.174, -0.008, 20.595], [2.086, 6.256, 20.605], [-0.002, 4.167, 20.61], [6.262, 2.079, 20.605], [-0.002, -0.008, 20.599], [6.262, 6.256, 20.605], [-0.002, 6.259, 20.631], [6.263, 4.167, 20.639], [-0.002, 2.076, 20.631], [6.261, -0.008, 20.632], [4.174, 6.262, 20.631], [2.085, 4.167, 20.639], [4.174, 2.073, 20.631], [2.088, -0.008, 20.632], [2.087, 4.167, 22.752], [-0.002, 2.077, 22.765], [2.086, -0.008, 22.746], [-0.002, 6.258, 22.765], [6.261, 4.167, 22.752], [4.174, 2.08, 22.765], [6.263, -0.008, 22.746], [4.174, 6.255, 22.765], [6.262, 6.253, 22.757], [4.174, 4.167, 22.759], [6.262, 2.081, 22.757], [4.174, -0.008, 22.754], [2.086, 6.253, 22.757], [-0.001, 4.167, 22.757], [2.086, 2.081, 22.757], [-0.002, -0.008, 22.758], [-0.002, 4.167, 24.907], [6.262, 2.079, 24.91], [-0.002, -0.009, 24.913], [6.262, 6.256, 24.91], [4.174, 4.167, 24.917], [2.086, 2.079, 24.91], [4.174, -0.009, 24.904], [2.086, 6.256, 24.91], [4.174, 6.255, 24.879], [2.089, 4.167, 24.881], [4.174, 2.08, 24.879], [2.083, -0.009, 24.885], [-0.002, 6.252, 24.878], [6.259, 4.167, 24.881], [-0.002, 2.082, 24.878], [6.265, -0.009, 24.885]]}}, {"contact_face": "(100)", "contact_strains_percent": [-1.3, -1.3], "area_angstrom2": 87.2, "formula": "As20Ga40N70Sb25Ti70", "electron_barrier_eV": 0.51, "hole_barrier_eV": -0.1, "interface_energy_J_per_m2": 1.3, "k_mesh": [4, 4, 1], "largest_force_eV_per_angstrom": 0.094, "relaxation_settled": true, "thickest_mixed_layer_angstrom": 0.0, "contact_atoms": 140, "contact_atoms_over_3.6_angstrom_from_the_semiconductors": 108, "structure_from_the_learned_potential": {"lattice_angstrom": [[4.176, 8.351, 0.0], [-8.351, 4.176, 0.0], [-1.243, 1.681, 42.232]], "species": ["N", "N", "N", "N", "Ti", "Ti", "N", "N", "Ti", "Ti", "N", "N", "Ti", "Ti", "Ti", "Ti", "N", "N", "Ti", "Ti", "Ti", "Ti", "Ti", "Ti", "N", "N", "N", "N", "Ti", "Ti", "N", "N", "Ti", "Ti", "Ti", "Ti", "N", "N", "N", "N", "Sb", "Sb", "Sb", "Sb", "Sb", "Ga", "Ga", "Ga", "Ga", "Ga", "As", "As", "As", "As", "As", "Ga", "Ga", "Ga", "Ga", "Ga", "Sb", "Sb", "Sb", "Sb", "Sb", "Ga", "Ga", "Ga", "Ga", "Ga", "As", "As", "As", "As", "As", "Ga", "Ga", "Ga", "Ga", "Ga", "Sb", "Sb", "Sb", "Sb", "Sb", "Ga", "Ga", "Ga", "Ga", "Ga", "As", "As", "As", "As", "As", "Ga", "Ga", "Ga", "Ga", "Ga", "Sb", "Sb", "Sb", "Sb", "Sb", "Ga", "Ga", "Ga", "Ga", "Ga", "As", "As", "As", "As", "As", "Ga", "Ga", "Ga", "Ga", "Ga", "Sb", "Sb", "Sb", "Sb", "Sb", "N", "N", "N", "N", "Ti", "Ti", "Ti", "Ti", "N", "N", "N", "N", "N", "N", "Ti", "Ti", "Ti", "Ti", "Ti", "Ti", "Ti", "Ti", "N", "N", "Ti", "Ti", "Ti", "Ti", "N", "N", "Ti", "Ti", "N", "N", "Ti", "Ti", "N", "N", "N", "N", "N", "N", "N", "N", "N", "N", "N", "N", "N", "N", "Ti", "Ti", "Ti", "Ti", "Ti", "Ti", "Ti", "Ti", "Ti", "Ti", "N", "N", "N", "N", "N", "N", "N", "N", "N", "N", "Ti", "Ti", "Ti", "Ti", "Ti", "Ti", "Ti", "Ti", "Ti", "Ti", "N", "N", "N", "N", "N", "N", "N", "N", "N", "N", "Ti", "Ti", "Ti", "Ti", "Ti", "Ti", "Ti", "Ti", "Ti", "Ti"], "cartesian_positions_angstrom": [[1.875, 8.966, -15.28], [-1.884, 3.551, -15.278], [-7.732, 4.376, -15.258], [-4.805, 3.965, -15.256], [-3.567, 2.288, -15.308], [-0.621, 1.88, -15.311], [1.043, 3.126, -15.233], [-1.054, 9.391, -15.231], [-2.315, 11.048, -15.28], [-6.051, 5.648, -15.28], [-3.974, 9.801, -15.209], [-4.388, 6.892, -15.207], [3.117, 7.273, -15.274], [0.184, 7.712, -15.273], [-0.198, 4.807, -15.274], [-3.13, 5.248, -15.27], [1.452, 6.047, -15.209], [-1.462, 6.47, -15.205], [-5.642, 8.557, -15.227], [-2.724, 8.138, -15.225], [1.871, 8.977, -13.288], [-1.883, 3.539, -13.284], [-7.737, 4.38, -13.243], [-4.801, 3.964, -13.243], [-6.059, 5.607, -13.156], [-2.304, 11.088, -13.157], [-3.52, 2.305, -13.169], [-0.666, 1.862, -13.167], [-1.04, 9.419, -13.144], [1.029, 3.1, -13.143], [-0.219, 4.752, -13.147], [0.209, 7.768, -13.147], [-3.981, 9.82, -13.095], [-4.382, 6.875, -13.093], [1.443, 6.053, -13.079], [-1.454, 6.464, -13.075], [3.106, 7.323, -13.1], [-3.116, 5.197, -13.096], [-5.655, 8.555, -13.037], [-2.706, 8.141, -13.037], [0.008, 6.264, -10.423], [0.796, 2.179, -10.218], [-0.798, 10.365, -10.218], [-4.667, 6.352, -10.162], [-3.685, 10.364, -10.164], [-0.077, 8.277, -8.745], [0.074, 4.257, -8.735], [-8.224, 4.212, -8.701], [-4.305, 4.151, -8.699], [-4.178, 8.36, -8.528], [-6.264, 4.18, -7.17], [2.072, 4.275, -7.213], [2.099, 8.41, -7.42], [-2.103, 4.124, -7.417], [-2.072, 8.26, -7.218], [-2.087, 10.391, -5.888], [-6.265, 6.319, -5.886], [2.093, 6.369, -5.924], [-2.088, 2.09, -5.968], [-2.094, 6.167, -5.925], [-4.176, 2.088, -4.326], [-4.176, 6.264, -4.326], [-4.176, 10.439, -4.326], [0.0, 2.088, -4.326], [0.0, 6.264, -4.326], [-4.176, 4.176, -2.748], [-4.176, 8.351, -2.748], [0.0, 0.0, -2.748], [0.0, 4.176, -2.748], [0.0, 8.351, -2.748], [-6.264, 4.176, -1.374], [2.088, 4.176, -1.374], [2.088, 8.351, -1.374], [-2.088, 4.176, -1.374], [-2.088, 8.351, -1.374], [-2.088, 10.439, 0.0], [-6.264, 6.264, 0.0], [2.088, 6.264, 0.0], [-2.088, 2.088, 0.0], [-2.088, 6.264, 0.0], [-4.176, 2.088, 1.579], [-4.176, 6.264, 1.579], [-4.176, 10.439, 1.579], [0.0, 2.088, 1.579], [0.0, 6.264, 1.579], [-4.176, 4.176, 3.158], [-4.176, 8.351, 3.158], [0.0, 0.0, 3.158], [0.0, 4.176, 3.158], [0.0, 8.351, 3.158], [-6.264, 4.176, 4.531], [2.088, 4.176, 4.531], [2.088, 8.351, 4.531], [-2.088, 4.176, 4.531], [-2.088, 8.351, 4.531], [-2.106, 10.441, 5.909], [-6.246, 6.263, 5.909], [2.078, 6.267, 5.915], [-2.088, 2.088, 5.911], [-2.078, 6.261, 5.914], [-0.016, 10.422, 7.476], [0.016, 2.095, 7.476], [-4.159, 6.296, 7.502], [-4.192, 10.398, 7.503], [0.0, 6.259, 7.513], [-4.122, 4.176, 9.025], [4.126, 8.342, 9.026], [0.108, 4.159, 9.096], [-0.101, 8.359, 9.097], [-4.173, 8.346, 9.172], [-6.262, 4.17, 10.32], [-1.992, 4.184, 10.371], [1.997, 8.334, 10.375], [-6.21, 8.332, 10.602], [-2.136, 8.362, 10.601], [-2.084, 2.085, 11.684], [-6.234, 6.118, 11.863], [-2.114, 10.574, 11.864], [2.014, 6.343, 11.909], [-2.007, 6.173, 11.905], [-4.086, 2.572, 13.33], [-0.081, 1.593, 13.331], [-4.092, 5.457, 13.385], [-4.251, 11.233, 13.392], [0.001, 6.256, 13.592], [1.881, 8.97, 16.214], [-1.878, 3.567, 16.212], [1.063, 3.158, 16.273], [-1.061, 9.381, 16.272], [0.206, 7.719, 16.261], [-0.204, 4.819, 16.258], [-0.613, 1.891, 16.273], [-3.56, 2.295, 16.274], [1.508, 6.056, 16.324], [-1.505, 6.483, 16.32], [-7.699, 4.392, 16.333], [-4.826, 3.97, 16.329], [-4.395, 6.929, 16.341], [-3.954, 9.785, 16.348], [3.16, 7.302, 16.325], [-3.158, 5.235, 16.322], [-6.054, 5.649, 16.418], [-2.297, 11.063, 16.417], [-5.631, 8.568, 16.465], [-2.718, 8.145, 16.464], [-1.879, 3.552, 18.4], [1.878, 8.986, 18.402], [0.213, 7.726, 18.384], [-0.21, 4.81, 18.383], [-1.014, 9.393, 18.448], [-1.453, 6.461, 18.45], [1.453, 6.076, 18.452], [1.013, 3.144, 18.448], [-0.631, 1.885, 18.384], [-3.541, 2.299, 18.384], [-7.739, 4.399, 18.457], [-4.788, 3.962, 18.454], [3.134, 7.317, 18.411], [-3.131, 5.22, 18.406], [-4.38, 6.883, 18.486], [-3.972, 9.829, 18.489], [-6.057, 5.644, 18.43], [-2.292, 11.068, 18.431], [-5.642, 8.564, 18.456], [-2.706, 8.148, 18.455], [-7.725, 4.39, 20.591], [-3.965, 9.818, 20.609], [-4.383, 6.894, 20.604], [-4.799, 3.97, 20.587], [1.881, 8.982, 20.567], [1.462, 6.061, 20.592], [1.042, 3.138, 20.584], [-1.038, 9.398, 20.585], [-1.458, 6.476, 20.587], [-1.876, 3.553, 20.562], [0.211, 7.731, 20.535], [-0.21, 4.809, 20.534], [-0.628, 1.886, 20.524], [3.132, 7.316, 20.544], [-2.711, 8.147, 20.557], [-3.13, 5.223, 20.538], [-3.546, 2.301, 20.523], [-5.64, 8.568, 20.558], [-6.056, 5.644, 20.546], [-2.295, 11.071, 20.548], [3.134, 7.312, 22.712], [-5.635, 8.566, 22.719], [-6.052, 5.642, 22.704], [-2.294, 11.07, 22.708], [0.214, 7.73, 22.703], [-0.205, 4.807, 22.699], [-0.624, 1.883, 22.692], [-2.71, 8.148, 22.716], [-3.127, 5.225, 22.696], [-3.544, 2.3, 22.688], [-1.458, 6.479, 22.706], [-1.876, 3.555, 22.694], [1.881, 8.983, 22.701], [1.463, 6.062, 22.711], [-4.383, 6.898, 22.712], [-4.799, 3.973, 22.701], [-1.04, 9.401, 22.706], [1.044, 3.139, 22.704], [-7.725, 4.39, 22.706], [-3.965, 9.819, 22.717], [1.466, 6.061, 24.841], [1.049, 3.139, 24.817], [-7.723, 4.389, 24.818], [-3.964, 9.819, 24.846], [-1.456, 6.48, 24.821], [-1.874, 3.555, 24.8], [1.882, 8.98, 24.818], [-4.38, 6.899, 24.827], [-4.798, 3.973, 24.806], [-1.041, 9.4, 24.821], [-3.127, 5.23, 24.856], [-3.548, 2.301, 24.854], [0.211, 7.731, 24.875], [-0.203, 4.81, 24.868], [-6.052, 5.646, 24.865], [-2.298, 11.072, 24.872], [-2.711, 8.152, 24.879], [-0.624, 1.885, 24.862], [3.132, 7.313, 24.887], [-5.634, 8.57, 24.889]]}, "structure_relaxed_in_r2scan": {"lattice_angstrom": [[4.176, 8.351, 0.0], [-8.351, 4.176, 0.0], [-1.247, 1.679, 42.177]], "species": ["N", "N", "N", "N", "Ti", "Ti", "N", "N", "Ti", "Ti", "N", "N", "Ti", "Ti", "Ti", "Ti", "N", "N", "Ti", "Ti", "Ti", "Ti", "Ti", "Ti", "N", "N", "N", "N", "Ti", "Ti", "N", "N", "Ti", "Ti", "Ti", "Ti", "N", "N", "N", "N", "Sb", "Sb", "Sb", "Sb", "Sb", "Ga", "Ga", "Ga", "Ga", "Ga", "As", "As", "As", "As", "As", "Ga", "Ga", "Ga", "Ga", "Ga", "Sb", "Sb", "Sb", "Sb", "Sb", "Ga", "Ga", "Ga", "Ga", "Ga", "As", "As", "As", "As", "As", "Ga", "Ga", "Ga", "Ga", "Ga", "Sb", "Sb", "Sb", "Sb", "Sb", "Ga", "Ga", "Ga", "Ga", "Ga", "As", "As", "As", "As", "As", "Ga", "Ga", "Ga", "Ga", "Ga", "Sb", "Sb", "Sb", "Sb", "Sb", "Ga", "Ga", "Ga", "Ga", "Ga", "As", "As", "As", "As", "As", "Ga", "Ga", "Ga", "Ga", "Ga", "Sb", "Sb", "Sb", "Sb", "Sb", "N", "N", "N", "N", "Ti", "Ti", "Ti", "Ti", "N", "N", "N", "N", "N", "N", "Ti", "Ti", "Ti", "Ti", "Ti", "Ti", "Ti", "Ti", "N", "N", "Ti", "Ti", "Ti", "Ti", "N", "N", "Ti", "Ti", "N", "N", "Ti", "Ti", "N", "N", "N", "N", "N", "N", "N", "N", "N", "N", "N", "N", "N", "N", "Ti", "Ti", "Ti", "Ti", "Ti", "Ti", "Ti", "Ti", "Ti", "Ti", "N", "N", "N", "N", "N", "N", "N", "N", "N", "N", "Ti", "Ti", "Ti", "Ti", "Ti", "Ti", "Ti", "Ti", "Ti", "Ti", "N", "N", "N", "N", "N", "N", "N", "N", "N", "N", "Ti", "Ti", "Ti", "Ti", "Ti", "Ti", "Ti", "Ti", "Ti", "Ti"], "cartesian_positions_angstrom": [[1.876, 8.967, -15.233], [-1.885, 3.55, -15.23], [-7.732, 4.374, -15.215], [-4.804, 3.968, -15.212], [-3.574, 2.279, -15.26], [-0.607, 1.881, -15.258], [1.044, 3.129, -15.204], [-1.054, 9.388, -15.202], [-2.315, 11.045, -15.231], [-6.05, 5.651, -15.23], [-3.976, 9.802, -15.191], [-4.385, 6.892, -15.188], [3.117, 7.265, -15.226], [0.176, 7.706, -15.226], [-0.183, 4.812, -15.226], [-3.127, 5.257, -15.23], [1.459, 6.049, -15.187], [-1.466, 6.468, -15.184], [-5.639, 8.548, -15.195], [-2.72, 8.144, -15.199], [1.875, 8.972, -13.231], [-1.885, 3.545, -13.231], [-7.734, 4.391, -13.182], [-4.8, 3.95, -13.183], [-6.056, 5.611, -13.135], [-2.304, 11.082, -13.137], [-3.522, 2.302, -13.15], [-0.663, 1.866, -13.148], [-1.032, 9.425, -13.089], [1.02, 3.092, -13.087], [-0.216, 4.761, -13.128], [0.208, 7.756, -13.127], [-3.977, 9.827, -13.047], [-4.385, 6.866, -13.052], [1.446, 6.045, -13.042], [-1.453, 6.473, -13.046], [3.11, 7.319, -13.077], [-3.118, 5.197, -13.078], [-5.651, 8.554, -13.024], [-2.71, 8.141, -13.024], [0.0, 6.262, -10.413], [0.817, 2.159, -10.226], [-0.819, 10.368, -10.227], [-4.671, 6.353, -10.154], [-3.684, 10.349, -10.154], [-0.077, 8.276, -8.74], [0.076, 4.251, -8.738], [-8.236, 4.194, -8.702], [-4.293, 4.158, -8.702], [-4.176, 8.35, -8.514], [-6.264, 4.176, -7.186], [2.07, 4.28, -7.21], [2.095, 8.411, -7.414], [-2.097, 4.117, -7.413], [-2.071, 8.248, -7.211], [-2.086, 10.381, -5.889], [-6.266, 6.322, -5.888], [2.092, 6.374, -5.915], [-2.088, 2.088, -5.953], [-2.092, 6.154, -5.915], [-4.176, 2.088, -4.326], [-4.176, 6.264, -4.326], [-4.176, 10.439, -4.326], [0.0, 2.088, -4.326], [0.0, 6.264, -4.326], [-4.176, 4.176, -2.748], [-4.176, 8.351, -2.748], [0.0, 0.0, -2.748], [0.0, 4.176, -2.748], [0.0, 8.351, -2.748], [-6.264, 4.176, -1.374], [2.088, 4.176, -1.374], [2.088, 8.351, -1.374], [-2.088, 4.176, -1.374], [-2.088, 8.351, -1.374], [-2.088, 10.439, 0.0], [-6.264, 6.264, 0.0], [2.088, 6.264, 0.0], [-2.088, 2.088, 0.0], [-2.088, 6.264, 0.0], [-4.176, 2.088, 1.579], [-4.176, 6.264, 1.579], [-4.176, 10.439, 1.579], [0.0, 2.088, 1.579], [0.0, 6.264, 1.579], [-4.176, 4.176, 3.158], [-4.176, 8.351, 3.158], [0.0, 0.0, 3.158], [0.0, 4.176, 3.158], [0.0, 8.351, 3.158], [-6.264, 4.176, 4.531], [2.088, 4.176, 4.531], [2.088, 8.351, 4.531], [-2.088, 4.176, 4.531], [-2.088, 8.351, 4.531], [-2.102, 10.442, 5.913], [-6.249, 6.261, 5.913], [2.082, 6.27, 5.918], [-2.087, 2.088, 5.916], [-2.082, 6.257, 5.918], [-0.015, 10.431, 7.487], [0.016, 2.095, 7.487], [-4.163, 6.298, 7.511], [-4.188, 10.404, 7.511], [0.001, 6.263, 7.512], [-4.118, 4.182, 9.042], [4.12, 8.344, 9.043], [0.113, 4.166, 9.094], [-0.11, 8.36, 9.095], [-4.174, 8.351, 9.168], [-6.262, 4.176, 10.353], [-1.987, 4.189, 10.382], [1.99, 8.337, 10.382], [-6.21, 8.341, 10.606], [-2.139, 8.362, 10.606], [-2.086, 2.088, 11.692], [-6.246, 6.138, 11.883], [-2.102, 10.565, 11.883], [2.012, 6.347, 11.92], [-2.009, 6.179, 11.919], [-4.082, 2.582, 13.339], [-0.09, 1.596, 13.338], [-4.103, 5.445, 13.41], [-4.245, 11.26, 13.411], [0.001, 6.265, 13.597], [1.883, 8.972, 16.213], [-1.879, 3.562, 16.215], [1.062, 3.154, 16.268], [-1.06, 9.381, 16.269], [0.216, 7.716, 16.233], [-0.212, 4.818, 16.231], [-0.606, 1.889, 16.239], [-3.567, 2.294, 16.241], [1.498, 6.055, 16.319], [-1.495, 6.479, 16.319], [-7.703, 4.392, 16.327], [-4.822, 3.967, 16.327], [-4.392, 6.926, 16.338], [-3.955, 9.785, 16.34], [3.168, 7.295, 16.279], [-3.165, 5.243, 16.281], [-6.041, 5.645, 16.374], [-2.307, 11.064, 16.372], [-5.636, 8.561, 16.423], [-2.712, 8.149, 16.422], [-1.886, 3.55, 18.388], [1.888, 8.983, 18.385], [0.211, 7.729, 18.378], [-0.208, 4.805, 18.378], [-1.002, 9.389, 18.419], [-1.446, 6.446, 18.416], [1.452, 6.089, 18.415], [1.006, 3.147, 18.418], [-0.631, 1.888, 18.38], [-3.542, 2.296, 18.379], [-7.743, 4.399, 18.421], [-4.781, 3.96, 18.423], [3.131, 7.316, 18.396], [-3.127, 5.219, 18.393], [-4.372, 6.873, 18.451], [-3.979, 9.838, 18.45], [-6.059, 5.643, 18.403], [-2.29, 11.068, 18.404], [-5.641, 8.562, 18.424], [-2.707, 8.149, 18.423], [-7.725, 4.388, 20.562], [-3.966, 9.818, 20.575], [-4.384, 6.892, 20.576], [-4.799, 3.971, 20.563], [1.88, 8.982, 20.548], [1.461, 6.06, 20.561], [1.042, 3.135, 20.559], [-1.039, 9.399, 20.558], [-1.459, 6.475, 20.559], [-1.877, 3.552, 20.547], [0.207, 7.73, 20.546], [-0.205, 4.805, 20.547], [-0.629, 1.883, 20.535], [3.131, 7.314, 20.548], [-2.71, 8.148, 20.541], [-3.129, 5.223, 20.54], [-3.543, 2.297, 20.532], [-5.638, 8.564, 20.539], [-6.06, 5.643, 20.53], [-2.291, 11.066, 20.537], [3.133, 7.312, 22.688], [-5.635, 8.565, 22.687], [-6.053, 5.642, 22.685], [-2.296, 11.069, 22.683], [0.212, 7.727, 22.685], [-0.207, 4.805, 22.683], [-0.626, 1.884, 22.683], [-2.712, 8.147, 22.686], [-3.129, 5.222, 22.686], [-3.548, 2.298, 22.683], [-1.46, 6.475, 22.685], [-1.879, 3.552, 22.682], [1.883, 8.981, 22.685], [1.464, 6.057, 22.69], [-4.385, 6.892, 22.687], [-4.803, 3.972, 22.684], [-1.042, 9.4, 22.681], [1.046, 3.133, 22.683], [-7.721, 4.39, 22.685], [-3.964, 9.819, 22.688], [1.463, 6.06, 24.823], [1.046, 3.137, 24.806], [-7.724, 4.386, 24.807], [-3.965, 9.816, 24.822], [-1.459, 6.479, 24.811], [-1.876, 3.553, 24.795], [1.881, 8.979, 24.81], [-4.384, 6.897, 24.81], [-4.802, 3.972, 24.795], [-1.044, 9.398, 24.808], [-3.129, 5.226, 24.827], [-3.548, 2.298, 24.83], [0.213, 7.732, 24.824], [-0.205, 4.809, 24.82], [-6.052, 5.644, 24.839], [-2.297, 11.069, 24.827], [-2.712, 8.145, 24.835], [-0.626, 1.879, 24.836], [3.131, 7.307, 24.825], [-5.637, 8.569, 24.838]]}}], "notes_on_the_results": {"notes": ["in cells 1 and 2 the two interfaces together are rich in the semiconductor's anions, as the search could choose among a face's endings and add atoms; a real contact with fewer to draw on could have another barrier", "at hole barriers under −0.03 eV the Fermi level is inside r²SCAN's own valence band, whose holes may hold the barrier up", "the search could add or remove atoms at the chemical potentials given, as if from a reservoir, and the interface energy includes what that gained; had the two crystals been their only source, with pure elements left over or the alloy's proportions shifted, the same cells would give 1.34 J/m², or less if those elements reacted in turn", "along (001) this ordered alloy is a stack of pure planes, and the search tried only three of each face's four endings, so which parent compound's layer meets the contact, and a surplus of up to a plane, may come from that limit or from only a slight preference"]}, "run_times": ["structure search with the learned potential PET-MAD, 5 runs (115 to 225 atoms): 315 to 919 s each on 16 vCPUs (AMD EPYC, Intel Xeon).", "r²SCAN relaxation in our DFT code (180 atoms): 526 s on 16 vCPUs (Intel Xeon).", "r²SCAN single point in our DFT code (180 atoms): 424 s on 60 vCPUs (Intel Xeon).", "r²SCAN relaxation in our DFT code (225 atoms): 233 s on 60 vCPUs (Intel Xeon).", "r²SCAN single point in our DFT code (225 atoms): 368 s on 60 vCPUs (Intel Xeon)."]}